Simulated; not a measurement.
{"formula": "RbAg3TiSe4", "space_group": "P-43m", "property": "effective masses", "method": {"name": "r²SCAN+rVV10 without spin–orbit coupling or phonons, as the bare bands' conductivity masses, averaged over each edge's carriers at 300 K", "program": "The DFT code and BoltzTraP2 26.3.1", "known_error": "In our tests against HSE06 with spin–orbit coupling, r²SCAN's mean masses were 8% off for the electrons of 12 semiconductors and 13% off for the holes of nine, which were mostly too light."}, "notes": ["The distance to the next band is the least at one k-point, among the states within 0.1 eV of the edge.", "Spin–orbit coupling splits a degenerate valence top, and in our tests on nine cubic crystals made the holes' density-of-states mass 1.8 times lighter.", "The remaining notes are on the crystal's structure and ground state.", "r²SCAN+rVV10 puts Cu's and Ag's filled d levels too high, so such a compound's gap is typically 0.6 to 1.1 eV too narrow, and can close."], "structure": {"cell": {"a": 6.421}, "sites": [["Rb", "1a", 0, 0, 0], ["Ag", "3c", 0, 0.5, 0.5], ["Ti", "1b", 0.5, 0.5, 0.5], ["Se", "4e", 0.2837, 0.2837, 0.2837]], "relaxed_in": "r²SCAN+rVV10", "starting_structure": "a calculated one, made by putting other elements into a structure from the Materials Project or the Crystallography Open Database and relaxing it with the learned potential PET-OMat"}, "values": {"electron_mass_mₑ": 0.6, "electron_density_of_states_mass_mₑ": 0.54, "effective_density_of_conduction_states_at_300_K_per_cm3": 1e+19, "conduction_bottom_at": "Γ", "distance_to_the_next_conduction_band_eV": 0.25, "hole_mass_mₑ": 0.78, "hole_density_of_states_mass_mₑ": 2.0, "effective_density_of_valence_states_at_300_K_per_cm3": 7e+19, "valence_top_at": "R", "distance_to_the_next_valence_band_eV": 0.0}, "ground_state": {"method": "r²SCAN+rVV10", "program": "dft", "energy_above_hull_meV_per_atom": 56, "magnetic_order": "none"}, "notes_on_the_results": {"notes": ["Three bands meet at the valence top, to within 5 meV."]}, "run_times": {"this_property": ["r²SCAN+rVV10 single point with band energies, 2 runs (9 atoms, 32 k-points): 11 s (bands at 19 k-points) and 25 s (bands at 52 k-points) on 4 vCPUs (Intel Xeon).", "r²SCAN+rVV10 single point with band energies, 4 runs (9 atoms, 32 k-points): from 10 s (bands at 128 k-points) to 21 s (bands at 320 k-points) on 16 vCPUs (Intel Xeon), summing to 63 s.", "BoltzTraP2, band interpolation and Boltzmann transport (9 atoms, 6 bands, 256 irreducible k-points): 12 s on 4 vCPUs (Intel Xeon).", "Together these used 20 vCPU-minutes."]}}